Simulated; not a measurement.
{"series": "Knocking atoms off a monolayer of MoS₂, then modified (S replaced by Cl: 2 in the cell, or 1.4 per nm²), along the normal", "what_changes": "the kicked atoms", "about": "These values are gathered from the members' own records, and the series may have further members that aren't given here. A pair of members is compared in the methods that have both. The methods disagree on it if two put it in opposite orders, each by more than any stated margin, and it's otherwise too close to tell if one is within that margin. Signs are counted likewise. A percentage is null where the mean size is within the margin. Agreement between methods doesn't show that they're right.", "quantities": [{"quantity": "the least kick that takes it off, in eV", "methods_and_checks": ["Molecular dynamics in r²SCAN in VASP, on few k-points, with each threshold found to within 3%. Where surfaces are compared, each has one site, chosen for its few bonds to the host, and beside a foreign atom if any is. It needn't be the easiest site. A group's atoms all get the same velocity, and the threshold for a recoil of just one of them could be quite different. A sample was searched again in other functionals. Three thresholds in r²SCAN were checked against electron-beam damage. A threshold's largest part is the energy to free an atom, which was checked by 24 elements' cohesive energies, without zero-point or spin–orbit terms. In r²SCAN those are a mean of 0.36 eV (6%) off, and the differences between elements 0.51 eV (25%), of which 94% have the right sign. The three thresholds meet the marks that were set beforehand, and those differences miss theirs, of 20%. Neither check has a surface of this sort, so it's unchecked."], "members": [{"member": "Cl from atom 46, with 3 bonds to Mo", "note": "Its own record lists doubts.", "r²SCAN": 3.02}, {"member": "Mo from atom 18, with 6 bonds to Cl and S", "note": "MoCl leaves. It probably has to squeeze past another atom.", "r²SCAN": 15.3}, {"member": "MoCl from atom 18, with 7 bonds to Mo and S", "note": "It probably has to squeeze past another atom.", "r²SCAN": 14.9}]}, {"quantity": "the frozen removal energy, in eV", "methods_and_checks": ["In VASP, on few k-points. The energy to take the kicked atoms far away with every atom frozen, theirs and the slab's, as single points on the r²SCAN structure. The slab and the free atoms are each neutral, and each the lowest that a few starting spins led to. The other methods start from r²SCAN's electronic states, and only rVV10 has long-range dispersion. Nothing relaxes, so it's more than a desorption energy. It can't be measured."], "members": [{"member": "Cl from atom 46, with 3 bonds to Mo", "note": "Its own record lists doubts.", "r²SCAN": 2.96, "r²SCAN+rVV10": 3.17, "PBEsol": 3.47, "RPBE": 2.41, "HSE06": 2.8}, {"member": "Mo from atom 18, with 6 bonds to Cl and S", "r²SCAN": 11.0, "r²SCAN+rVV10": 11.33, "PBEsol": 12.73, "RPBE": 10.61, "HSE06": 11.05}, {"member": "MoCl from atom 18, with 7 bonds to Mo and S", "r²SCAN": 10.73, "r²SCAN+rVV10": 11.25, "PBEsol": 12.44, "RPBE": 9.71, "HSE06": 10.62}], "agreement": {"margin": 0.1, "all methods": {"on_each_member's_sign": {"agree": 3, "disagree": 0}, "on_each_pair's_order": {"agree": 2, "disagree": 0, "too_close_to_tell": 1}}, "r²SCAN+rVV10 against r²SCAN": {"on_each_member's_sign": {"agree": 3, "disagree": 0}, "on_each_pair's_order": {"agree": 2, "disagree": 0, "too_close_to_tell": 1}, "mean_difference": 0.353, "mean_absolute_difference_as_percent_of_the_mean_size": 4.3, "mean_absolute_difference_in_changes_between_members_as_percent_of_their_mean_size": 3.9}, "PBEsol against r²SCAN": {"on_each_member's_sign": {"agree": 3, "disagree": 0}, "on_each_pair's_order": {"agree": 3, "disagree": 0}, "mean_difference": 1.32, "mean_absolute_difference_as_percent_of_the_mean_size": 16.0, "mean_absolute_difference_in_changes_between_members_as_percent_of_their_mean_size": 15.2}, "RPBE against r²SCAN": {"on_each_member's_sign": {"agree": 3, "disagree": 0}, "on_each_pair's_order": {"agree": 3, "disagree": 0}, "mean_difference": -0.653, "mean_absolute_difference_as_percent_of_the_mean_size": 7.9, "mean_absolute_difference_in_changes_between_members_as_percent_of_their_mean_size": 7.8}, "HSE06 against r²SCAN": {"on_each_member's_sign": {"agree": 3, "disagree": 0}, "on_each_pair's_order": {"agree": 3, "disagree": 0}, "mean_difference": -0.0733, "mean_absolute_difference_as_percent_of_the_mean_size": 1.3, "mean_absolute_difference_in_changes_between_members_as_percent_of_their_mean_size": 2.6}}}]}